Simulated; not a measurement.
{"formula": "La2PdS3", "space_group": "C2/c", "property": "spin–orbit splittings at the band edges", "method": {"name": "r²SCAN with spin–orbit coupling", "program": "dft", "known_error": "In our tests on 11 semiconductors with no atom heavier than tellurium, r²SCAN's split-off energies were typically 5% under the measured ones (in Carrier and Wei, arXiv:cond-mat/0403409), while its gaps are usually too narrow, and its spin splittings have had only one test against measurement (Sakano et al., arXiv:1205.3005)."}, "notes": ["The bands, and so the gap, were made self-consistent with spin–orbit coupling, with no atom moved.", "The crystal has an inversion, which with time reversal keeps every level twofold, so no band's spins are split.", "Coordinates of k are in the reciprocal axes of the conventional cell.", "The remaining notes are on the crystal's structure and ground state.", "The gap in r²SCAN+rVV10 is typically 20 to 30% too narrow, by our tests."], "values": {"r²SCAN_gap_without_the_coupling_eV": 1.31, "r²SCAN_gap_with_the_coupling_eV": 1.29, "valence_top_at": "near k = (0, 0.33, 0)", "conduction_bottom_at": "Γ", "valence_spin_splitting_meV": 0, "valence_spin_splitting_coefficient_α_eV_Å": 0, "conduction_spin_splitting_meV": 0, "conduction_spin_splitting_coefficient_α_eV_Å": 0}, "structure": {"cell": {"a": 12.976, "b": 7.177, "c": 7.251, "beta": 116.77}, "sites": [["La", "8f", 0.1434, 0.1957, 0.1595], ["Pd", "4e", 0, 0.507, 0.25], ["S", "4e", 0, 0.9447, 0.25], ["S", "8f", 0.1988, 0.4939, 0.4598]], "relaxed_in": "r²SCAN+rVV10", "starting_structure": "a calculated one from the Alexandria database"}, "ground_state": {"method": "r²SCAN+rVV10", "program": "dft", "energy_above_hull_meV_per_atom": 92, "magnetic_order": "none"}, "notes_on_the_results": {"notes": ["Without the coupling, neither edge is a threefold level that lies clear of the other bands, so no split-off energy is given."]}, "run_times": {"this_property": ["r²SCAN single point, 2 runs (12 atoms): 14 s (30 k-points) and 25 s (120 k-points) on 4 vCPUs (AMD EPYC).", "r²SCAN single point with band energies (12 atoms, 30 k-points, bands at 76 k-points): 14 s on 16 vCPUs (AMD EPYC).", "r²SCAN single point with band energies (12 atoms, 30 k-points, bands at 13 k-points): 16 s on 4 vCPUs (AMD EPYC).", "r²SCAN+SOC single point with band energies (12 atoms, 30 k-points, with a search for the band edges over many further k-points): 24 s on 16 vCPUs (AMD EPYC).", "Together these used 14 vCPU-minutes."]}}